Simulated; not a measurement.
{"material": "amorphous Sb₂₀Te₆₆Se₁₄", "family": "selector and phase-change alloys", "design": {"base": "Te", "second": "Sb", "second_percent": 20, "third": "Se", "third_percent": 14, "fourth": null, "fourth_percent": 0}, "nominal_atomic_percent": {"Sb": 20.0, "Se": 14.0, "Te": 66.0}, "method": "One cell of this glass, which learned potentials quenched from the melt and DFT then relaxed. One cell's values scatter about the glass's. The melts were cooled under a load, which was chosen to bring six trial glasses near their measured densities. So fast a quench leaves more disorder than a real glass has, and the composition may really crystallise or unmix. VASP then calculated the cells in r²SCAN+rVV10 at one k-point, without spin. A cell counts as relaxed if no force is over 0.15 eV/Å. A learned potential proposes how the ions follow a strain or a field, and directions in which it slides are pinned. That can leave one cell's modulus a fifth too high. The moduli are Voigt's averages, an upper bound. Neighbours are counted within 0.4 Å of the sum of their covalent radii but not across four-membered rings, and their means are over the atoms. The mean bond length averages each kind of bond's median. The formation energy is from the elements' crystals and molecules, whose runs had their own cutoff and k-meshes, with no correction. The electrons' responses are plain r²SCAN's. The spectrum is of independent electrons on a finer mesh, with the empty bands raised by HSE06's shift. Tauc's line is fitted where α is 100,000 to 400,000 per cm. The index is at 1550 nm, from that spectrum alone. The index leaves out the defects' absorption, below the Tauc gap or under 0.25 eV in r²SCAN. A nearly gapless cell's index can be a fifth from the others'.", "check_against_measurements": {"summary": "Against measurements on chalcogenide films and glasses, this method's mean error, and its root-mean-square error in a change, were: density 3% low and 4% (32 cases, and 1 with no value); Young's modulus 14% low and 20% (32 cases); index 7% high and 11% (18 cases); dielectric constant κ 4% high and 24% (8 cases, and 2 with no value); Tauc gap 22% low and 29% (27 cases). Over amorphous materials of all sorts, they were 1% high and 2% for 50 bond lengths, and 1% high and 13% for 53 coordination numbers. Between like materials the Tauc gap did no better than predicting no change. There were too few cases to judge dielectric constant κ. No formation energy or thermal conductivity was compared.", "properties": {"density": {"bar": "met", "least_change_taken_as_resolved": "10%"}, "Young's modulus": {"bar": "missed, with an error in a change of 20%, against a bar of 13% and 44% for predicting no change", "least_change_taken_as_resolved": "22%"}, "refractive index": {"bar": "missed, with an error in a change of 11%, against a bar of 3.5% and 22% for predicting no change", "least_change_taken_as_resolved": "13%"}, "mean bond length": {"bar": "missed, with an error in a change of 2.7% among films, against a bar of 2% and 22% for predicting no change", "least_change_taken_as_resolved": "4%"}, "mean coordination number": {"bar": "missed, with an error in a change of 13% (15% among films), against a bar of 10% and 69% for predicting no change", "least_change_taken_as_resolved": "17%"}}, "failed": {"Tauc gap, between like materials": "an error in a change of 29%, against a bar of 9% and 24% for predicting no change"}}, "atoms_in_the_cell": {"Sb": 20, "Se": 14, "Te": 66}, "density_g_per_cm3": 5.735, "youngs_modulus_gpa": 21.424, "mean_coordination": 2.48, "mean_bond_length_angstrom": 2.831, "formation_energy_ev_per_atom": 0.023, "bulk_modulus_gpa": 17.662, "shear_modulus_gpa": 8.254, "failures": [], "structure_from_the_learned_potential": {"cubic_cell_side_angstrom": 14.916, "positions_angstrom": {"Sb": [[10.324, 1.389, 3.729], [7.541, 1.695, 10.291], [7.708, 4.735, 4.326], [12.304, 8.525, 3.08], [13.375, 12.279, 1.651], [7.826, 13.01, 12.444], [1.222, 11.139, 13.944], [14.13, 11.33, 10.179], [14.108, 14.641, 12.558], [10.079, 12.219, 9.37], [1.638, 10.536, 5.362], [14.482, 8.242, 7.846], [4.395, 5.203, 0.415], [6.977, 2.252, 1.578], [11.755, 4.468, 6.474], [9.855, 8.971, 14.411], [7.668, 9.169, 10.43], [8.914, 7.507, 7.149], [12.451, 1.873, 9.885], [4.162, 2.151, 4.281]], "Se": [[9.418, 0.076, 10.977], [14.432, 10.739, 6.816], [7.318, 1.928, 4.195], [8.83, 5.228, 13.227], [14.829, 10.162, 3.325], [1.539, 2.267, 3.911], [8.103, 10.69, 8.347], [3.881, 6.074, 10.809], [7.244, 4.972, 1.701], [12.422, 9.957, 0.895], [9.651, 11.212, 11.795], [4.232, 2.408, 1.698], [7.877, 7.589, 4.715], [12.775, 13.516, 10.182]], "Te": [[4.134, 8.124, 14.764], [10.179, 7.625, 10.132], [3.576, 13.761, 3.783], [6.317, 7.416, 8.506], [10.271, 10.261, 4.197], [11.754, 10.002, 8.862], [5.418, 14.794, 13.735], [10.003, 1.62, 0.865], [14.073, 7.676, 11.947], [9.207, 13.81, 6.417], [4.674, 4.903, 5.228], [3.059, 2.67, 13.08], [13.124, 0.906, 3.122], [5.26, 4.345, 12.274], [1.754, 13.803, 1.285], [8.144, 10.655, 1.044], [0.789, 4.648, 2.283], [11.57, 1.981, 12.598], [7.53, 7.463, 13.479], [4.742, 10.408, 3.419], [1.701, 9.092, 1.666], [1.652, 7.389, 6.145], [3.287, 4.113, 9.219], [3.841, 10.834, 7.56], [13.25, 10.285, 12.692], [10.15, 7.1, 1.648], [5.788, 8.091, 2.314], [8.859, 5.033, 10.593], [14.76, 7.061, 0.953], [5.694, 3.669, 7.865], [12.096, 5.214, 0.385], [13.506, 0.511, 5.872], [4.447, 10.66, 11.167], [3.517, 6.291, 2.973], [0.735, 14.849, 8.563], [5.543, 9.046, 6.07], [5.184, 13.344, 6.231], [10.683, 4.21, 3.673], [9.201, 13.762, 0.639], [5.011, 0.276, 10.555], [11.078, 1.366, 6.872], [0.193, 5.159, 8.833], [2.794, 1.466, 7.487], [6.289, 10.699, 13.604], [3.764, 12.209, 0.056], [14.372, 5.574, 4.565], [12.44, 4.707, 9.506], [1.297, 13.415, 5.285], [0.973, 3.524, 6.222], [0.313, 1.842, 10.595], [6.36, 12.806, 9.871], [11.676, 6.499, 12.803], [12.098, 13.088, 14.124], [0.598, 1.223, 14.754], [7.553, 1.009, 7.377], [13.841, 3.413, 13.48], [9.025, 4.652, 7.373], [1.458, 13.008, 11.792], [2.384, 9.017, 12.39], [11.604, 12.67, 3.866], [11.988, 7.329, 6.279], [1.816, 5.001, 13.996], [2.518, 8.464, 8.667], [7.115, 2.138, 13.421], [6.498, 14.1, 1.443], [7.323, 12.296, 4.872]]}}, "structure_relaxed_by_dft": {"cubic_cell_side_angstrom": 15.131, "positions_angstrom": {"Sb": [[10.643, 1.422, 3.568], [7.58, 1.731, 10.498], [7.937, 4.811, 4.291], [12.422, 8.621, 3.023], [13.472, 12.43, 1.836], [7.936, 13.151, 12.723], [1.26, 11.243, 14.142], [14.295, 11.457, 10.335], [14.221, 14.732, 12.741], [10.252, 12.243, 9.658], [1.672, 10.817, 5.414], [14.967, 8.401, 7.92], [4.572, 5.465, 0.298], [7.233, 2.335, 1.661], [11.888, 4.622, 6.54], [9.994, 8.973, 14.618], [7.696, 9.235, 10.588], [9.061, 7.655, 7.213], [12.953, 1.905, 9.78], [4.168, 2.328, 4.149]], "Se": [[9.391, 0.037, 11.135], [14.735, 10.887, 6.964], [7.703, 2.082, 4.295], [8.833, 5.324, 13.328], [14.898, 10.472, 3.446], [1.632, 2.502, 3.712], [8.144, 10.866, 8.607], [3.856, 5.92, 10.967], [7.412, 5.019, 1.698], [12.491, 10.175, 0.91], [9.683, 11.264, 12.067], [4.524, 2.542, 1.591], [7.804, 7.746, 4.867], [12.899, 13.629, 10.393]], "Te": [[4.017, 8.389, 15.048], [10.233, 7.644, 10.223], [3.48, 14.068, 3.769], [6.313, 7.496, 8.638], [10.32, 10.303, 4.241], [11.923, 10.08, 9.036], [5.579, 15.103, 13.982], [10.317, 1.553, 0.711], [14.281, 7.662, 11.981], [9.204, 13.901, 6.938], [4.87, 5.028, 5.141], [2.946, 2.567, 13.414], [13.47, 0.704, 3.515], [5.191, 4.245, 12.511], [1.719, 13.956, 1.307], [8.409, 10.764, 1.034], [0.825, 5.001, 2.311], [11.824, 1.931, 12.402], [7.598, 7.576, 13.686], [5.083, 10.757, 3.657], [1.572, 9.35, 1.833], [1.614, 7.549, 5.899], [3.437, 3.912, 9.335], [3.683, 10.813, 7.805], [13.55, 10.296, 12.864], [10.402, 7.09, 1.617], [5.973, 8.492, 2.395], [8.857, 5.149, 10.713], [14.952, 7.34, 0.891], [5.868, 3.732, 7.895], [12.434, 5.182, 0.11], [13.275, 0.402, 6.287], [4.715, 10.983, 11.408], [3.79, 6.61, 2.99], [1.142, 14.964, 8.691], [5.573, 9.076, 6.314], [5.109, 13.405, 6.192], [11.024, 4.231, 3.638], [9.456, 13.967, 0.651], [5.059, 0.338, 10.827], [10.684, 1.219, 6.83], [0.368, 5.138, 8.732], [2.747, 1.613, 7.322], [6.374, 10.883, 13.983], [3.806, 12.416, 0.128], [14.738, 5.981, 4.687], [12.885, 4.763, 9.58], [1.33, 13.687, 5.444], [0.888, 3.556, 6.203], [0.517, 1.706, 10.675], [6.421, 13.025, 10.133], [11.857, 6.589, 12.831], [12.398, 13.039, 14.209], [0.493, 1.155, 15.025], [7.08, 1.154, 7.706], [14.006, 3.36, 13.537], [9.187, 4.775, 7.438], [1.399, 13.114, 11.982], [2.566, 9.123, 12.652], [11.546, 12.756, 3.98], [11.892, 7.411, 6.185], [1.896, 4.958, 14.421], [2.319, 8.848, 9.316], [7.252, 2.215, 13.735], [6.747, 14.333, 1.405], [7.485, 12.752, 4.968]]}}, "run_times": ["melt and quench on a learned NEP in LAMMPS, and an anneal on PET-MAD-S 1.6, 6 runs (100 atoms): 613 to 881 s each on 4 vCPUs (Intel Xeon).", "r²SCAN+rVV10 relaxation in VASP, 6 runs (100 atoms): 856 to 3,739 s each on 16 vCPUs (AMD EPYC, Intel Xeon).", "a step, with no result, 4 runs: 125 to 168 s each on 16 vCPUs (AMD EPYC).", "r²SCAN+rVV10 elastic constants in VASP, 5 runs (100 atoms): 1,291 to 3,092 s each on 16 vCPUs (AMD EPYC, Intel Xeon).", "HSE06 levels in VASP, 4 runs (100 atoms): 202 to 276 s each on 16 vCPUs (AMD EPYC, Intel Xeon).", "r²SCAN optical spectrum in VASP, 4 runs (100 atoms): 560 to 897 s each on 16 vCPUs (AMD EPYC).", "r²SCAN+rVV10 elastic constants in VASP, with no result: 2,534 s on 16 vCPUs (AMD EPYC)."]}